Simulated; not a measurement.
{"formula": "BeZnGe2As4", "space_group": "I-4", "property": "spin–orbit splittings at the band edges", "method": {"name": "r²SCAN with spin–orbit coupling", "program": "dft", "known_error": "In our tests on 11 semiconductors with no atom heavier than tellurium, r²SCAN's split-off energies were typically 5% under the measured ones (in Carrier and Wei, arXiv:cond-mat/0403409), while its gaps are usually too narrow, and its spin splittings have had only one test against measurement (Sakano et al., arXiv:1205.3005)."}, "notes": ["The bands, and so the gap, were made self-consistent with spin–orbit coupling, with no atom moved.", "Coordinates of k are in the reciprocal axes of the conventional cell."], "values": {"r²SCAN_gap_without_the_coupling_eV": 0.91, "r²SCAN_gap_with_the_coupling_eV": 0.81, "valence_top_at": "Γ", "conduction_bottom_at": "zone-boundary point k = (0.5, 0.5, 0)", "valence_split_off_energy_eV": 0.31, "valence_spin_splitting_meV": 0, "valence_spin_splitting_coefficient_α_eV_Å": 0.06, "conduction_spin_splitting_meV": 1, "conduction_spin_splitting_coefficient_α_eV_Å": 0.1}, "structure": {"cell": {"a": 5.53, "c": 11.051}, "sites": [["Be", "2a", 0, 0, 0], ["Zn", "2c", 0, 0.5, 0.25], ["Ge", "2b", 0, 0, 0.5], ["Ge", "2d", 0, 0.5, 0.75], ["As", "8g", 0.2363, 0.2369, 0.12]], "relaxed_in": "r²SCAN", "starting_structure": "a calculated one from the Open Quantum Materials Database"}, "ground_state": {"method": "r²SCAN", "program": "dft", "energy_above_hull_meV_per_atom": 9, "magnetic_order": "none"}, "notes_on_the_results": {"notes": ["Without the coupling, the valence edge at Γ has three levels within 50 meV. With it, the second pair of levels there lies 33 meV lower than the first, and the third 325 meV lower. That fits one threefold level which the crystal field has split, with a split-off energy of 306 meV, though the levels' orbitals weren't examined.", "Without the coupling, the conduction edge isn't a threefold level that lies clear of the other bands, so it gets no split-off energy.", "Spins at the valence edge: the band's two branches lie within 1 meV of each other. Near Γ they part by 2αk, with a linear coefficient α of 0.06 eV Å across [0 0 1] and next to nothing along it. The two branches carry next to no spin.", "Spins at the conduction edge: the band's two branches lie within 1 meV of each other. Near the zone-boundary point k = (0.5, 0.5, 0) they part by 2αk, with a linear coefficient α of 0.10 eV Å roughly across [2 1 0] and next to nothing along it. The spins turn the opposite way to k as k goes round the point, in Dresselhaus's pattern. Their component along any one axis makes up at most 59% of their squared length, with each direction of k weighted by its splitting squared.", "The remaining notes are on the crystal's structure and ground state.", "At its size, the gap in r²SCAN is typically 20 to 40% too narrow, by our tests, and can be under half the real one."]}, "run_times": {"this_property": ["r²SCAN+SOC single point with band energies (8 atoms, 4×4×4 k-mesh, with a search for the band edges): 1.8 min on 16 vCPUs (Intel Xeon)."]}}